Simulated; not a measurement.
{"series": "Al(CH3)2Cl2* → Al(CH3)Cl2* + CH3*, on the clean faces of conductors", "what_changes": "the face", "about": "These values are gathered from the members' own records, and the series may have further members that aren't given here. A pair of members is compared in the methods that have both. The methods disagree on it if two put it in opposite orders, each by more than any stated margin, and it's otherwise too close to tell if one is within that margin. Signs are counted likewise. A percentage is null where the mean size is within the margin. Agreement between methods doesn't show that they're right.", "quantities": [{"quantity": "the reaction's energy, in eV", "methods_and_checks": ["Plane-wave PAW DFT. rev-vdW-DF2 made the structures and vibrations, from starts that learned potentials proposed, and r²SCAN+rVV10, optB88-vdW and RPBE are single points on those structures. optB88-vdW is close kin to rev-vdW-DF2, so their agreement shows little, and RPBE has no dispersion, so it binds large fragments too weakly. A star marks what is adsorbed. Each fragment is alone in its cell on a clean face, where a film that grows is crowded and rough. Energies are electronic, with no zero-point energy unless they say so. Against 9 binding energies of H, O and small molecules on Ru, Rh and Ir, derived from measurements, the mean absolute error was 0.33 eV (29% of the mean size) in rev-vdW-DF2, 0.49 (43%) in r²SCAN+rVV10, 0.33 (29%) in optB88-vdW and 0.29 (25%) in RPBE. In rev-vdW-DF2, all of them were too strong. RPBE's error is mostly that of NH₃ and two alkanes, which it binds too weakly or not at all. In rev-vdW-DF2, 7 differences between them of over 0.2 eV (0.61 on average) were 25% off, and 100% had the right sign. So rev-vdW-DF2 missed our pass mark (0.2 eV and 25%, with differences under 50% off and 85% right in sign). Trends between faces are barely tested. No measured case had a halogen, a precursor or a large ligand, or was on Mo or a compound. In all 26 whole reactions that were checked against tabulated enthalpies (of metal halides, carbonyls and RuO₄), all four methods put the way from the gaseous precursor to the film too far uphill, by a mean 1.6 to 1.9 eV a molecule (47% to 57% of the mean size). Their spread doesn't show this error, and how it's shared among the steps is unknown."], "members": [{"member": "Al₃Sc(111)", "rev-vdW-DF2": -0.29, "r²SCAN+rVV10": -0.37, "optB88-vdW": -0.19, "RPBE": -0.09}, {"member": "Al₃Ta(110)", "rev-vdW-DF2": -0.44, "r²SCAN+rVV10": -0.49, "optB88-vdW": -0.34, "RPBE": -0.29}, {"member": "Al₃Ti(110)", "rev-vdW-DF2": -0.32, "r²SCAN+rVV10": -0.37, "optB88-vdW": -0.22, "RPBE": -0.16}, {"member": "CoAl(110)", "note": "Al(CH3)2Cl2* is 0.56 eV higher in rev-vdW-DF2 in the lowest pose found with no bond past the usual limit. Al(CH3)2Cl2* has a pose 0.15 eV lower in rev-vdW-DF2 that counts as broken, though its Al–C distance is only 2.85 Å, so its energy depends on where a bond is taken to end.", "rev-vdW-DF2": -0.06, "r²SCAN+rVV10": -0.02, "optB88-vdW": -0.07, "RPBE": -0.21}, {"member": "D0₂₃-ZrAl₃(110)", "rev-vdW-DF2": -0.44, "r²SCAN+rVV10": -0.46, "optB88-vdW": -0.33, "RPBE": -0.28}, {"member": "IrAl(110)", "rev-vdW-DF2": -0.82, "r²SCAN+rVV10": -0.7, "optB88-vdW": -0.91, "RPBE": -1.03}, {"member": "NiAl(100)", "rev-vdW-DF2": -1.01, "r²SCAN+rVV10": -1.01, "optB88-vdW": -0.99, "RPBE": -0.89}, {"member": "NiAl(110)", "rev-vdW-DF2": -0.3, "r²SCAN+rVV10": -0.54, "optB88-vdW": -0.13, "RPBE": 0.04}, {"member": "Ni₂Al₃(10-11)", "rev-vdW-DF2": -0.76, "r²SCAN+rVV10": -0.74, "optB88-vdW": -0.76, "RPBE": -0.71}, {"member": "RhAl(110)", "rev-vdW-DF2": -0.51, "r²SCAN+rVV10": -0.65, "optB88-vdW": -0.35, "RPBE": -0.24}, {"member": "RuAl(100)", "rev-vdW-DF2": -0.18, "r²SCAN+rVV10": 0.0, "optB88-vdW": -0.29, "RPBE": -0.49}, {"member": "RuAl(110)", "note": "Al(CH3)2Cl2* is 0.29 eV higher in rev-vdW-DF2 in the lowest pose found with no bond past the usual limit.", "rev-vdW-DF2": -0.5, "r²SCAN+rVV10": -0.63, "optB88-vdW": -0.51, "RPBE": -0.59}, {"member": "γ-TiAl(110)", "r²SCAN+rVV10": -0.25, "optB88-vdW": -0.11, "RPBE": -0.09}, {"member": "η₂-CuAl(001)", "rev-vdW-DF2": -0.54, "r²SCAN+rVV10": -0.58, "optB88-vdW": -0.5, "RPBE": -0.5}, {"member": "θ-CuAl₂(001)", "rev-vdW-DF2": -0.17, "r²SCAN+rVV10": -0.03, "optB88-vdW": -0.21, "RPBE": -0.39}, {"member": "θ-CuAl₂(101)", "rev-vdW-DF2": -0.38, "r²SCAN+rVV10": -0.56, "optB88-vdW": -0.32, "RPBE": -0.24}]}, {"quantity": "the barrier, as the rise from the reactants to the highest of them, the top and the products, in eV"}]}